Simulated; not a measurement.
{"formula": "Rb3InSi5O12(OH)2", "space_group": "Cc", "property": "relaxed structure and formation energy", "method": {"name": "r²SCAN", "program": "dft", "known_error": "On oxides and halides in our tests, it missed measured formation enthalpies by 0.07 eV per atom and volumes by 1% on average. Its competing phases and elements may have used any of our builds. Put on one zero, their energies agreed within 0.13 meV per atom in nine of ten, but about one magnetic run in fifty ended in another state."}, "notes": ["The hull is built from a list of measured and predicted phases of these elements, in the same method. Most of those were relaxed by a learned potential and then loosely by DFT, which in a few left the potential's cell as it was.", "A label such as Rb1 counts that element's sites, in the structure's order.", "Our list of phases has no other structure of this formula, so none was compared.", "The gap in r²SCAN is typically 20 to 30% too narrow, by our tests."], "structure": {"cell": {"a": 9.098, "b": 11.565, "c": 13.94, "beta": 102.86}, "sites": [["Rb", "4a", 0, 0.0039, 0], ["Rb", "4a", 0.0229, 0.2289, 0.266], ["Rb", "4a", 0.0569, 0.2212, 0.7362], ["In", "4a", 0.2491, 0.2478, 0.5277], ["H", "4a", 0.156, 0.4316, 0.4197], ["H", "4a", 0.2933, 0.421, 0.3281], ["Si", "4a", 0.1058, 0.327, 0.0088], ["Si", "4a", 0.2181, 0.4979, 0.1749], ["Si", "4a", 0.3487, 0.0463, 0.3727], ["Si", "4a", 0.362, 0.1759, 0.9818], ["Si", "4a", 0.3679, 0.0025, 0.1633], ["O", "4a", 0.0062, 0.2439, 0.5073], ["O", "4a", 0.0216, 0.4171, 0.9239], ["O", "4a", 0.0498, 0.4828, 0.1981], ["O", "4a", 0.2066, 0.2503, 0.9492], ["O", "4a", 0.2281, 0.4006, 0.0901], ["O", "4a", 0.2268, 0.1107, 0.4183], ["O", "4a", 0.2301, 0.3741, 0.4131], ["O", "4a", 0.2557, 0.3757, 0.6431], ["O", "4a", 0.2713, 0.1124, 0.6389], ["O", "4a", 0.3198, 0.0728, 0.2544], ["O", "4a", 0.3393, 0.4578, 0.2748], ["O", "4a", 0.3394, 0.0949, 0.0731], ["O", "4a", 0.3507, 0.0949, 0.8837], ["O", "4a", 0.4924, 0.2495, 0.5533]], "relaxed_in": "r²SCAN", "before_relaxation": {"source": "a measured one from the Crystallography Open Database", "space_group": "Cc", "cell": {"a": 9.07, "b": 11.546, "c": 13.927, "beta": 102.3}, "sites": [["Rb", "4a", 0, 0.0022, 0], ["Rb", "4a", 0.0258, 0.2263, 0.2634], ["Rb", "4a", 0.0611, 0.2226, 0.7373], ["In", "4a", 0.2515, 0.2485, 0.5264], ["H", "4a", 0.1853, 0.4271, 0.4231], ["H", "4a", 0.2205, 0.3791, 0.349], ["Si", "4a", 0.1064, 0.3247, 0.0053], ["Si", "4a", 0.2183, 0.497, 0.1717], ["Si", "4a", 0.351, 0.0481, 0.3714], ["Si", "4a", 0.3668, 0.1741, 0.9824], ["Si", "4a", 0.3692, 0.0015, 0.1625], ["O", "4a", 0.0111, 0.2451, 0.5078], ["O", "4a", 0.0221, 0.4089, 0.9175], ["O", "4a", 0.0506, 0.483, 0.1974], ["O", "4a", 0.2119, 0.2481, 0.9491], ["O", "4a", 0.2244, 0.4021, 0.0852], ["O", "4a", 0.2284, 0.1109, 0.4182], ["O", "4a", 0.2339, 0.3736, 0.4119], ["O", "4a", 0.2584, 0.3768, 0.6412], ["O", "4a", 0.2739, 0.1147, 0.6374], ["O", "4a", 0.3173, 0.0705, 0.2527], ["O", "4a", 0.3395, 0.4547, 0.2694], ["O", "4a", 0.3423, 0.0943, 0.0734], ["O", "4a", 0.36, 0.0927, 0.8853], ["O", "4a", 0.4937, 0.2515, 0.5514]]}}, "values": {"formation_energy_eV_per_atom": -2.558, "energy_above_hull_meV_per_atom": 0, "cohesive_energy_eV_per_atom": 5.46, "band_gap_eV": 4.96, "gap_is_direct": true, "least_direct_gap_eV": 4.96, "density_g_per_cm3": 3.43, "volume_Å3_per_atom": 14.3, "magnetic_order": "none", "dimensions_of_bonding": 3, "is_polar": true, "nearest_neighbours_Å": {"H–O": 0.97, "Si–O": 1.58, "In–O": 2.14, "Rb–O": 2.84}, "neighbours": {"Rb1 and Rb2": "10 O at 2.84 to 3.58 Å [more O from 3.89 Å]", "Rb3": "11 O at 2.90 to 3.53 Å [1 more O at 4.13 Å]", "In": "6 O at 2.14 to 2.18 Å [InO₆ octahedron, angles 87 to 94°]", "H1": "1 O at 0.97 Å, facing 1 O at 2.14 Å (O–H···O 168°)", "H2": "1 O at 1.02 Å, facing 1 O at 1.53 Å (O–H···O 175°)", "Si1, Si2, Si3, Si4 and Si5": "4 O at 1.58 to 1.65 Å [SiO₄ tetrahedron, angles 100 to 115°]", "O1 and O9": "1 Si at 1.58 to 1.59 Å, 1 In at 2.17 to 2.18 Å (Si–O–In 135 to 142°) and 3 Rb at 2.87 to 3.41 Å", "O2": "2 Si at 1.63 Å (137° apart) and 1 Rb at 3.53 Å", "O3, O5, O10 and O13": "2 Si at 1.63 to 1.65 Å (130 to 149° apart) and 2 Rb at 3.11 to 3.52 Å", "O4": "2 Si at 1.63 Å (134° apart) and 2 Rb at 3.00 and 3.57 Å", "O6 and O14": "1 Si at 1.58 to 1.59 Å, 1 In at 2.16 to 2.18 Å (Si–O–In 131°) and 2 Rb at 2.84 to 2.95 Å", "O7": "1 H at 0.97 Å, 1 In at 2.14 Å and 2 Rb at 2.86 and 2.98 Å", "O8": "1 Si at 1.59 Å, 1 In at 2.18 Å (Si–O–In 149°) and 3 Rb (1 at 2.91, 1 at 3.03 and 1 at 3.58 Å)", "O11": "1 H at 1.02 Å, 1 Si at 1.64 Å and 3 Rb (1 at 2.99, 1 at 3.19 and 1 at 3.57 Å)", "O12": "2 Si at 1.63 Å (163° apart) and 2 Rb at 3.21 and 3.41 Å"}, "shortest_distances_of_other_pairs_Å": {"Si–Si": 2.97, "In–Si": 3.43, "Rb–Si": 3.6, "Rb–In": 3.66}, "lowest_mixture_of_other_formulas": [{"formula": "Rb4In2Si8O21", "space_group": "P2_1/c", "share_of_atoms": 0.56, "formation_energy_eV_per_atom": -2.74, "structure_is_by_analogy": true}, {"formula": "RbSiO2(OH)", "space_group": "Aem2", "share_of_atoms": 0.24, "formation_energy_eV_per_atom": -2.337, "structure_is_by_analogy": true}, {"formula": "RbSi2O4(OH)", "space_group": "Pna2_1", "share_of_atoms": 0.144, "formation_energy_eV_per_atom": -2.58, "structure_is_by_analogy": true}, {"formula": "In(OH)3", "space_group": "R-3", "share_of_atoms": 0.056, "formation_energy_eV_per_atom": -1.374, "structure_is_from": "the Materials Project"}], "energy_above_that_mixture_meV_per_atom": -15}, "measured": ["The calculation began from the structure of COD 1100706 (Hung et al., Inorganic Chemistry, 2005, doi:10.1021/ic048296n).", "Measured: volume 14.25 Å³/atom (298 K, diffraction)."], "notes_on_the_results": {"notes": ["DFT reaches this structure both by itself and after a learned potential has taken the relaxation's first steps. No distortion of lower symmetry was looked for, except any that an order of spins or orbitals brings, so the crystal may be unstable against one.", "Through its 6 O, In shares corners with 5 Si. Through their 4 O, Si1 and Si3 to Si5 each share corners with 1 In and 3 Si (Si–O–Si 130 to 163°). Through its 4 O, Si2 shares corners with 1 In and 2 Si (Si–O–Si 135 to 149°). That count leaves out Rb.", "The formation energy is relative to bcc Rb, tetragonal In, H₂ molecules, diamond Si and O₂ molecules.", "The relaxed crystal is itself among the listed phases, and the Materials Project or the COD lists a sample in its space group.", "No moments survive from a start with parallel spins.", "The band gap is direct, at Γ."]}, "run_times": {"relaxation_and_ground_state": ["The learned potential PET-MAD, first guess at the structure, which DFT may not use (50 atoms): 56 s on 4 vCPUs (AMD EPYC).", "r²SCAN single point, 3 runs (50 atoms): from 21 s (18 k-points, spin-polarised) to 39 s (75 k-points) on 16 vCPUs (AMD EPYC), summing to 83 s.", "r²SCAN relaxation, 2 runs (50 atoms): 18 s (18 k-points, 5 steps) and 34 s (12 k-points, 14 steps) on 16 vCPUs (AMD EPYC).", "r²SCAN single point with band energies, 2 runs (50 atoms, 18 k-points): 18 s (bands at 5 k-points) and 46 s (bands at 53 k-points) on 16 vCPUs (AMD EPYC).", "Together these used 57 vCPU-minutes."]}}